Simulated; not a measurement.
{"formula": "LaCu3Co4O12", "space_group": "Im-3", "property": "infrared spectrum", "method": {"name": "r²SCAN+U (U = 2.3 eV on Co), from the harmonic vibrations at Γ and the Born charges", "program": "dft", "known_error": "In our tests of r²SCAN on 200 measured infrared and Raman lines of 41 crystals, half of the frequencies were within 1.6% and nine in ten within 7%, soft ones worst, but no intensity was compared with a measurement."}, "notes": ["By symmetry, the optical modes are 2Ag + 2Eg + 4Tg, seen in Raman spectra alone; 11Tu, seen in infrared spectra alone; and 2Au + 2Eu, seen in neither.", "Only a few kinds of bond are examined in naming a mode's motion, so it may also stretch others.", "The lines are at their harmonic, transverse frequencies. Stability away from Γ wasn't calculated. Intensities are areas, averaged over directions and for a mole of the formula as it's written. A relative one has the largest as 100, and is null where symmetry forbids the line. Only the main shares of the kinetic energy are given.", "The remaining notes are on the crystal's structure and ground state.", "r²SCAN binds monovalent Cu in oxides too weakly against divalent Cu and the metal, by about 0.1 eV for each Cu atom in our test against measurement. So it makes Cu₂O unstable against CuO and Cu, though the real one is stable.", "In a compound of low-spin Fe, Co or Ni without moments, the gap in r²SCAN+U can be too wide as well as too narrow."], "caution": "The crystal's structure or ground state is in some doubt; see the notes after the results.", "structure": {"cell": {"a": 7.153}, "sites": [["La", "2a", 0, 0, 0], ["Cu", "6b", 0, 0.5, 0.5], ["Co", "8c", 0.25, 0.25, 0.25], ["O", "24g", 0, 0.1766, 0.3113]], "relaxed_in": "r²SCAN+U (U = 2.3 eV on Co)", "starting_structure": "a calculated one from the Alexandria database"}, "values": {"infrared_active_lines": 11, "strongest_line_cm-1": 600, "its_intensity_km_per_mol": 4491, "total_intensity_km_per_mol": 8422, "highest_polar_longitudinal_frequency_cm-1": 688, "lines": [{"frequency_cm-1": 160, "symmetry": "Tu", "relative_intensity": 7, "raman_active": false, "kinetic_energy": "La 62%, Cu 25%"}, {"frequency_cm-1": 184, "symmetry": "Tu", "relative_intensity": 0, "raman_active": false, "kinetic_energy": "Cu 63%, Co 18%"}, {"frequency_cm-1": 220, "symmetry": "Tu", "relative_intensity": 0, "raman_active": false, "kinetic_energy": "Cu 61%, O 27%"}, {"frequency_cm-1": 249, "symmetry": "Eu", "relative_intensity": null, "raman_active": false, "kinetic_energy": "Co 87%"}, {"frequency_cm-1": 257, "symmetry": "Tg", "relative_intensity": null, "raman_active": true, "kinetic_energy": "O 100%"}, {"frequency_cm-1": 263, "symmetry": "Au", "relative_intensity": null, "raman_active": false, "kinetic_energy": "Co 83%, O 17%"}, {"frequency_cm-1": 290, "symmetry": "Tu", "relative_intensity": 0, "raman_active": false, "kinetic_energy": "Co 64%, Cu 29%"}, {"frequency_cm-1": 338, "symmetry": "Tu", "relative_intensity": 16, "raman_active": false, "kinetic_energy": "O 64%, Co 27%"}, {"frequency_cm-1": 352, "symmetry": "Tu", "relative_intensity": 2, "raman_active": false, "kinetic_energy": "Co 58%, O 36%"}, {"frequency_cm-1": 373, "symmetry": "Eg", "relative_intensity": null, "raman_active": true, "kinetic_energy": "O 100%"}, {"frequency_cm-1": 376, "symmetry": "Tu", "relative_intensity": 9, "raman_active": false, "kinetic_energy": "O 36%, Cu 34%, Co 30%"}, {"frequency_cm-1": 411, "symmetry": "Tu", "relative_intensity": 33, "raman_active": false, "kinetic_energy": "O 39%, Co 32%, Cu 29%"}, {"frequency_cm-1": 474, "symmetry": "Ag", "relative_intensity": null, "raman_active": true, "kinetic_energy": "O 100%"}, {"frequency_cm-1": 551, "symmetry": "Tg", "relative_intensity": null, "raman_active": true, "kinetic_energy": "O 100%", "motion": "stretches Cu–O"}, {"frequency_cm-1": 576, "symmetry": "Ag", "relative_intensity": null, "raman_active": true, "kinetic_energy": "O 100%", "motion": "stretches Cu–O"}, {"frequency_cm-1": 579, "symmetry": "Tg", "relative_intensity": null, "raman_active": true, "kinetic_energy": "O 100%", "motion": "stretches Co–O"}, {"frequency_cm-1": 585, "symmetry": "Au", "relative_intensity": null, "raman_active": false, "kinetic_energy": "O 83%, Co 17%", "motion": "stretches Co–O"}, {"frequency_cm-1": 591, "symmetry": "Eu", "relative_intensity": null, "raman_active": false, "kinetic_energy": "O 87%", "motion": "stretches Co–O"}, {"frequency_cm-1": 600, "symmetry": "Tu", "relative_intensity": 100, "raman_active": false, "kinetic_energy": "O 84%", "motion": "stretches Co–O"}, {"frequency_cm-1": 632, "symmetry": "Eg", "relative_intensity": null, "raman_active": true, "kinetic_energy": "O 100%", "motion": "stretches Cu–O"}, {"frequency_cm-1": 632, "symmetry": "Tg", "relative_intensity": null, "raman_active": true, "kinetic_energy": "O 100%", "motion": "stretches Co–O"}, {"frequency_cm-1": 670, "symmetry": "Tu", "relative_intensity": 8, "raman_active": false, "kinetic_energy": "O 83%", "motion": "stretches Cu–O"}, {"frequency_cm-1": 677, "symmetry": "Tu", "relative_intensity": 13, "raman_active": false, "kinetic_energy": "O 86%", "motion": "stretches Cu–O"}]}, "ground_state": {"method": "r²SCAN+U", "program": "dft", "energy_above_hull_meV_per_atom": 15, "magnetic_order": "none"}, "notes_on_the_results": {"notes": ["The Born charges, as means over directions and each element's atoms, are 4.52 for La, 2.07 for Cu, 2.06 for Co and −1.58 for O. A line's dipole needn't follow from the mean Born charges, since their principal values run from 0.89 to 3.13 for Cu, from 1.57 to 3.02 for Co and from −2.43 to −0.94 for O. A flat surface's strongest phonon polariton, at which the permittivity is −1, lies at 630 cm⁻¹.", "The remaining notes are on the crystal's structure and ground state.", "One compound that might be among its lowest competing phases, Cu₅Co₁₉O₃₂ (structure by analogy, space group R3m, with 56 atoms in its primitive cell), went uncalculated, so the energy above the hull may be too low."]}, "run_times": {"this_property": ["r²SCAN+U DFPT Γ-point phonons, permittivity and Born charges with their ground state (20 atoms, 108 k-points, further k-points of its own for the field's response): 2.0 min on 16 vCPUs (AMD EPYC)."]}}